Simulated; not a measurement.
{"material": "amorphous SiO₂/largely crystalline HfO₂ with an oxide layer of 75% Ba and 25% Ti", "family": "dipole layers between amorphous silica and largely crystalline hafnia", "design": {"dopant": "Ba", "codopant": "Ti", "share": 25}, "added_cations_1e14_per_cm2": {"Ba": 5.44, "Ti": 1.81}, "method": "Learned potentials made this structure. NEP89 quenched the two films, and PET-MAD relaxed them, and then, with every mass set to 25 u, melted the middle of the stack at 5000 K, held it at 3200 K for 4.5 ps, cooled it to 1400 K in 9 ps and then to 100 K, and relaxed it. r²SCAN at 500 eV (PAW, Γ point, dipole correction) then relaxed it for up to 12 steps, towards 0.12 eV/Å. Atoms tagged 0 stayed where the potentials put them, and those tagged 2 moved as one body. The undoped stacks' and crystalline oxides' values were calculated beforehand in the DFT code, with the same PAW files. A threshold shift is the vacuum step of a blank, which is the same stack with a layer of HfO₂, less this stack's.", "check_against_measurements": "This method missed its check: for six elements, differences between mean shifts were 0.32 V off, where 0.25 was allowed and predicting no change gives 0.44. That supports a large change's direction, and not its size. The other quantities are unchecked. No measured shift was compared for Ba. Measured with Ti alone, in other stacks: about +0.25 V for 1 nm of its oxide (Maeng et al., Applied Physics Letters 96, 082905, 2010).", "limits": "There is no silicon channel, gate metal or fixed charge, and the layer was put at the interface by hand. The potentials have no explicit long-range electrostatics. PET-MAD's energies favour large dipoles more than r²SCAN's do, so it probably exaggerates differences between layers. The slab's free faces can set its gap. The melt's height is fixed by an assumed volume for each oxide, which the added thickness mostly repeats.", "note": "This is one small glass. Its step scatters from glass to glass by 0.6 to 1.2 V, depending on the layer, so only the mean of many is a prediction. A state's shares are as the DFT code divides it among the atoms, and another division would give other shares.", "zero_of_the_shifts": "The blank only adds HfO₂ to HfO₂, which should shift nothing, yet its vacuum step lies 0.26 ± 0.05 V from that of the stack with no layer, for an unknown cause. So the zero of these shifts is unsure by about that much, and those from the blank were mostly more negative than the measured ones.", "threshold_shift_of_all_cells_V": {"mean": -1.033, "standard_error": 0.081, "cells": 127, "mean_from_the_stack_with_no_layer": -0.768}, "r2SCAN": {"vacuum_step_hafnia_less_silica_eV": 0.046, "slab_gap_eV": 3.693, "highest_filled_state_shares": {"O": 0.95, "Si": 0.0, "Hf": 0.05, "Ti": 0.0, "Ba": 0.0}, "lowest_empty_state_shares": {"O": 0.22, "Si": 0.01, "Hf": 0.02, "Ti": 0.72, "Ba": 0.03}, "threshold_shift_V": -1.571, "largest_force_left_eV_per_angstrom": 0.055, "dopants": {"Ba": {"effective_coordination_number": 5.18, "oxygen_bond_angstrom": 2.644, "share_of_its_oxygens_on_Si": 0.52, "share_of_its_oxygens_on_Hf": 0.66}, "Ti": {"effective_coordination_number": 4.71, "oxygen_bond_angstrom": 1.887, "share_of_its_oxygens_on_Si": 0.5, "share_of_its_oxygens_on_Hf": 0.5}}, "Si_O_Si_bridges": 41, "oxygens_on_one_Si": 14, "O_O_bonds": 0}, "structure_from_the_learned_potentials": {"cell_angstrom": [10.5, 10.5, 30.0], "elements": "O Si Si O O O Si O O O O Si O Si Si O Si Si O O O Si Si O O O O O O O O O Si O O O Si Si O O O Si O O O O Si O Si O Si O O O O Si O O Si Si O O Si Si O O Si O Si O O O Hf O O Hf O O Hf O O O Hf Hf Hf O O Hf O O Hf O O Hf O O O Hf O O O O O O Hf Hf O O O O O O O O O O O Hf Hf O O O O O O Hf Hf O O Hf O O Hf Hf Hf O O O O Hf O Hf Hf Hf Ti Ba O O O O Ba O O Ba Ba Ba Ti O O Ba O O", "tags": "110111100111101011111011101101111001010000000011000001100111110010010000122122112221122122111222111111122111211212221221112122122211222221111221111111111111111111", "positions_angstrom": [[1.262, 2.392, 9.863], [1.627, 8.043, 9.659], [0.545, 3.571, 9.063], [0.267, 1.818, 12.339], [0.026, 4.658, 10.184], [8.156, 2.273, 11.836], [2.961, 9.549, 14.671], [4.433, 6.752, 5.476], [5.133, 9.379, 5.972], [9.472, 0.116, 10.907], [4.845, 5.495, 9.727], [9.96, 6.07, 10.77], [2.676, 1.043, 11.555], [8.955, 9.348, 7.113], [3.259, 10.061, 11.518], [5.259, 4.156, 5.532], [9.436, 5.69, 13.935], [9.288, 1.093, 12.205], [9.874, 4.203, 14.251], [5.832, 1.643, 10.489], [5.546, 5.496, 13.08], [8.358, 6.497, 8.366], [10.334, 9.046, 17.731], [3.021, 7.204, 17.102], [2.225, 9.084, 10.729], [4.256, 7.725, 7.914], [8.636, 6.474, 9.941], [9.689, 6.037, 12.338], [6.817, 6.023, 8.29], [4.088, 3.79, 15.399], [9.095, 9.716, 16.908], [8.758, 0.337, 13.483], [5.734, 0.18, 9.741], [9.848, 2.943, 8.089], [9.446, 10.3, 8.327], [2.241, 0.431, 15.139], [4.066, 5.213, 5.91], [1.606, 2.268, 11.464], [5.896, 3.523, 7.942], [5.955, 1.586, 6.017], [10.474, 4.151, 5.799], [6.244, 3.152, 6.396], [1.408, 8.662, 8.15], [2.59, 8.597, 5.909], [10.284, 9.016, 6.187], [8.441, 7.936, 7.687], [6.323, 5.248, 14.436], [8.055, 1.741, 9.323], [6.064, 0.06, 6.631], [7.864, 3.404, 6.21], [1.165, 8.214, 6.617], [2.559, 4.74, 5.463], [1.379, 4.453, 7.966], [7.172, 9.893, 9.867], [2.218, 3.584, 12.101], [1.242, 4.994, 6.414], [0.971, 6.608, 6.446], [2.629, 6.73, 9.631], [7.24, 2.485, 10.517], [8.566, 0.226, 9.593], [4.633, 9.904, 10.645], [6.989, 4.047, 10.201], [9.262, 3.897, 6.874], [3.867, 6.323, 8.703], [3.556, 9.594, 13.063], [5.434, 0.229, 8.13], [4.122, 8.143, 6.315], [0.39, 7.362, 10.415], [6.134, 4.733, 9.004], [9.126, 5.378, 7.516], [7.634, 10.082, 6.473], [3.843, 5.244, 7.509], [4.678, 8.305, 17.486], [5.534, 7.689, 22.721], [5.532, 10.412, 22.527], [0.323, 2.498, 19.298], [9.033, 7.688, 22.719], [7.285, 5.202, 24.482], [7.23, 2.846, 19.242], [5.459, 3.601, 20.18], [9.036, 10.412, 22.528], [0.282, 2.762, 24.532], [9.033, 3.909, 24.109], [5.512, 2.568, 16.212], [7.367, 0.132, 17.546], [3.782, 5.203, 24.482], [9.031, 2.438, 22.719], [1.963, 5.18, 20.261], [3.782, 8.011, 24.534], [7.283, 2.761, 24.537], [8.926, 10.479, 20.385], [0.318, 6.36, 20.897], [7.265, 9.624, 19.443], [9.034, 9.158, 24.111], [0.284, 8.01, 24.534], [0.284, 10.453, 24.485], [1.278, 9.748, 17.464], [3.97, 5.267, 16.816], [7.331, 6.388, 20.913], [7.427, 2.429, 17.291], [7.241, 1.236, 20.918], [4.409, 9.278, 19.183], [5.234, 3.791, 17.735], [0.282, 5.203, 24.482], [2.034, 3.908, 24.109], [5.619, 5.596, 20.132], [3.073, 4.619, 18.589], [6.541, 8.828, 16.916], [7.283, 10.451, 24.484], [4.007, 1.226, 20.782], [5.606, 6.09, 15.693], [9.035, 5.162, 22.525], [8.989, 3.256, 20.305], [2.034, 10.411, 22.527], [5.534, 5.163, 22.526], [5.534, 2.438, 22.722], [10.035, 9.117, 19.347], [5.534, 3.909, 24.109], [7.283, 6.574, 23.009], [1.994, 8.241, 14.657], [3.662, 1.774, 17.131], [5.76, 1.251, 18.734], [2.034, 2.437, 22.719], [5.32, 6.556, 18.346], [3.783, 2.762, 24.535], [3.783, 1.322, 23.01], [3.805, 2.611, 19.121], [7.284, 8.01, 24.536], [2.032, 5.162, 22.526], [2.033, 9.158, 24.11], [0.218, 4.594, 19.132], [2.032, 3.236, 20.341], [0.282, 6.573, 23.008], [5.534, 9.159, 24.111], [0.282, 1.322, 23.009], [2.033, 7.689, 22.718], [3.783, 10.452, 24.485], [6.686, 3.726, 14.932], [0.124, 1.098, 20.842], [9.105, 5.215, 20.384], [7.574, 4.884, 18.985], [7.282, 1.323, 23.01], [3.783, 6.574, 23.008], [5.566, 0.013, 20.336], [1.95, 0.962, 17.087], [3.315, 5.848, 12.434], [4.234, 9.244, 15.62], [10.262, 6.717, 14.871], [7.842, 6.019, 14.33], [6.456, 0.748, 15.769], [6.591, 9.304, 14.213], [2.064, 1.27, 18.931], [0.092, 7.485, 17.347], [2.018, 9.414, 20.224], [7.946, 6.62, 17.05], [1.767, 3.124, 14.617], [1.34, 7.038, 15.909], [3.739, 6.248, 20.804], [2.117, 5.447, 15.643], [8.906, 2.198, 15.277], [8.905, 1.209, 18.809], [0.612, 2.186, 17.097]]}, "structure_after_r2SCAN": {"cell_angstrom": [10.5, 10.5, 30.0], "elements": "O Si Si O O O Si O O O O Si O Si Si O Si Si O O O Si Si O O O O O O O O O Si O O O Si Si O O O Si O O O O Si O Si O Si O O O O Si O O Si Si O O Si Si O O Si O Si O O O Hf O O Hf O O Hf O O O Hf Hf Hf O O Hf O O Hf O O Hf O O O Hf O O O O O O Hf Hf O O O O O O O O O O O Hf Hf O O O O O O Hf Hf O O Hf O O Hf Hf Hf O O O O Hf O Hf Hf Hf Ti Ba O O O O Ba O O Ba Ba Ba Ti O O Ba O O", "tags": "110111100111101011111011101101111001010000000011000001100111110010010000122122112221122122111222111111122111211212221221112122122211222221111221111111111111111111", "positions_angstrom": [[1.307, 2.399, 9.826], [1.641, 8.049, 9.651], [0.545, 3.571, 9.063], [0.364, 1.848, 12.294], [0.027, 4.65, 10.174], [8.241, 2.278, 11.792], [3.161, 9.51, 14.57], [4.433, 6.752, 5.476], [5.133, 9.379, 5.972], [9.548, 0.153, 10.849], [4.847, 5.493, 9.718], [9.983, 6.08, 10.734], [2.756, 1.039, 11.492], [8.955, 9.348, 7.113], [3.308, 10.045, 11.46], [5.259, 4.156, 5.532], [9.643, 5.709, 13.9], [9.395, 1.113, 12.156], [10.109, 4.225, 14.182], [5.87, 1.61, 10.524], [5.77, 5.567, 12.974], [8.358, 6.497, 8.366], [10.566, 9.012, 17.615], [3.232, 7.183, 17.002], [2.219, 9.087, 10.728], [4.256, 7.725, 7.914], [8.626, 6.445, 9.942], [9.813, 6.084, 12.306], [6.817, 6.023, 8.29], [4.307, 3.792, 15.232], [9.324, 9.668, 16.788], [8.901, 0.332, 13.428], [5.765, 0.17, 9.73], [9.848, 2.943, 8.089], [9.446, 10.3, 8.327], [2.448, 0.393, 15.02], [4.066, 5.213, 5.91], [1.704, 2.281, 11.415], [5.896, 3.523, 7.942], [5.955, 1.586, 6.017], [10.474, 4.151, 5.799], [6.244, 3.152, 6.396], [1.408, 8.662, 8.15], [2.59, 8.597, 5.909], [10.284, 9.016, 6.187], [8.441, 7.936, 7.687], [6.538, 5.271, 14.328], [8.04, 1.743, 9.294], [6.064, 0.06, 6.631], [7.864, 3.404, 6.21], [1.165, 8.214, 6.617], [2.559, 4.74, 5.463], [1.379, 4.453, 7.966], [7.206, 9.89, 9.856], [2.35, 3.587, 12.033], [1.242, 4.994, 6.414], [0.971, 6.608, 6.446], [2.638, 6.736, 9.632], [7.264, 2.483, 10.519], [8.583, 0.245, 9.583], [4.642, 9.858, 10.545], [6.98, 4.035, 10.199], [9.262, 3.897, 6.874], [3.867, 6.323, 8.703], [3.707, 9.575, 12.965], [5.434, 0.229, 8.13], [4.122, 8.143, 6.315], [0.358, 7.377, 10.306], [6.134, 4.733, 9.004], [9.126, 5.378, 7.516], [7.634, 10.082, 6.473], [3.843, 5.244, 7.509], [4.913, 8.27, 17.363], [5.782, 7.665, 22.57], [5.781, 10.388, 22.376], [0.57, 2.474, 19.151], [9.281, 7.664, 22.568], [7.533, 5.178, 24.331], [7.471, 2.83, 19.092], [5.69, 3.579, 20.016], [9.284, 10.388, 22.377], [0.531, 2.738, 24.381], [9.282, 3.885, 23.958], [5.745, 2.556, 16.044], [7.597, 0.12, 17.419], [4.031, 5.179, 24.332], [9.28, 2.414, 22.568], [2.209, 5.148, 20.128], [4.031, 7.987, 24.383], [7.531, 2.737, 24.387], [9.168, 10.486, 20.248], [0.567, 6.338, 20.74], [7.508, 9.613, 19.31], [9.283, 9.134, 23.96], [0.532, 7.987, 24.383], [0.532, 10.429, 24.334], [1.515, 9.684, 17.302], [4.191, 5.242, 16.691], [7.578, 6.375, 20.762], [7.656, 2.425, 17.14], [7.482, 1.227, 20.767], [4.65, 9.262, 19.04], [5.473, 3.774, 17.562], [0.53, 5.179, 24.332], [2.282, 3.884, 23.958], [5.862, 5.566, 20.005], [3.316, 4.58, 18.441], [6.762, 8.818, 16.8], [7.531, 10.427, 24.334], [4.253, 1.202, 20.632], [5.811, 6.094, 15.584], [9.283, 5.138, 22.374], [9.235, 3.238, 20.151], [2.282, 10.387, 22.377], [5.782, 5.139, 22.375], [5.782, 2.414, 22.571], [10.281, 9.129, 19.223], [5.782, 3.885, 23.958], [7.531, 6.55, 22.858], [2.214, 8.189, 14.541], [3.886, 1.769, 16.979], [5.998, 1.238, 18.595], [2.282, 2.413, 22.569], [5.541, 6.528, 18.216], [4.032, 2.738, 24.384], [4.031, 1.298, 22.86], [4.051, 2.579, 18.977], [7.532, 7.986, 24.385], [2.281, 5.138, 22.375], [2.282, 9.134, 23.959], [0.471, 4.552, 18.988], [2.287, 3.2, 20.183], [0.531, 6.549, 22.857], [5.782, 9.135, 23.96], [0.53, 1.299, 22.858], [2.281, 7.665, 22.567], [4.032, 10.428, 24.335], [6.899, 3.735, 14.776], [0.365, 1.086, 20.691], [9.349, 5.191, 20.247], [7.8, 4.857, 18.852], [7.531, 1.299, 22.86], [4.031, 6.55, 22.857], [5.809, -0.004, 20.197], [2.191, 0.919, 16.984], [3.463, 5.858, 12.546], [4.453, 9.2, 15.488], [10.464, 6.748, 14.815], [8.053, 6.035, 14.287], [6.687, 0.736, 15.632], [6.838, 9.226, 14.143], [2.311, 1.199, 18.801], [0.313, 7.435, 17.288], [2.267, 9.327, 20.108], [8.173, 6.625, 16.969], [1.996, 3.078, 14.563], [1.575, 7.025, 15.842], [3.978, 6.232, 20.651], [2.345, 5.445, 15.487], [9.155, 2.196, 15.191], [9.124, 1.199, 18.652], [0.84, 2.146, 16.992]]}, "run_times": ["melt and quench of 2 cells with the learned potential PET-MAD, 64 runs (162 atoms): 2,388 to 5,431 s each on 4 vCPUs (AMD EPYC, Intel Xeon).", "r²SCAN relaxation, 127 runs (162 atoms): 102 to 823 s each on 16 vCPUs (AMD EPYC, Intel Xeon).", "HSE06 single point, 4 runs (162 atoms): 502 to 1,070 s each on 16 vCPUs (AMD EPYC, Intel Xeon)."]}